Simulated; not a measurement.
{"formula": "Sc2TiO5", "space_group": "Cmc2_1", "property": "band gap's change with temperature", "method": {"name": "the non-adiabatic theory of Allen, Heine and Cardona, with r²SCAN's electrons and harmonic phonons from displaced atoms in a supercell, and a learned potential's thermal expansion", "program": "VASP 6.6.1, with our DFT code for the Born charges, the electronic permittivity and the expansion's effect on the gap; UPET 0.3.1 for the learned potentials; phonopy 4.13.0 to test the phonons; and our own scripts for the force constants, the longest polar waves, Fröhlich's estimate and the expansion", "known_error": "In our tests on tetrahedral group IV, III–V and II–VI semiconductors, 12 slopes near 300 K were typically 12% off measurement, mostly too gentle, and 15 zero-point shifts 40% off (most against the values in Miglio et al., arXiv:2011.12765), mostly too large in size, but other crystals may err far more: in LiH the method missed nearly all of the gap's measured fall from 0 to 300 K."}, "notes": ["Each shift, and each change of the cell, is from the static crystal, whose atoms are at rest. A band edge's shift is positive upward in energy. The edges' wave vectors are the ground state's, and a real or warm crystal may order its valleys otherwise. Excitons, spin–orbit coupling and the phonons' anharmonicity are left out.", "The thermal expansion is by the quasi-harmonic approximation to first order, in the learned potential PET-OMAD, on a structure that the potential relaxed and DFT didn't. Its strains are put on the cell that is given, and DFT gives their effect on the gap.", "Such potentials' expansions are typically 10 to 20% off measurement, and sometimes far more, and they often err on which axis expands more.", "The phonons were calculated in one supercell, of 80 atoms and with one wave vector for its electrons, and interpolated to a mesh of 20×20×8, with a correction for longer polar waves.", "A broadening of the levels by 20 meV leaves the polar phonons' part of the slope unsure by about 20%, and usually too steep.", "The interpolation has the atoms' dipoles but not their quadrupoles, which overstates the piezoelectric coupling to sound, and can steepen the gap's fall by a few hundredths of a meV/K.", "Fröhlich's binding, αħω, is what the field of the polar phonons alone would give a carrier at its band edge, and is only for comparison. Its mass is the square of the mean of √m over directions and over the edge's bands, a polar phonon's energy from the edge.", "A band edge's k is in the reciprocal vectors of the cell that is given.", "The gap at 300 K is the ground state's gap plus the shift, so it has that gap's error.", "The remaining notes are on the crystal's structure and ground state.", "In a wide-gap oxide of Ti, V, Nb, Ta, Mo or W, the gap in r²SCAN is typically 0 to 15% below the measured edge of absorption, by our tests."], "values": {"slope_at_300_K_meV_per_K": -0.49, "zero_point_shift_meV": -652, "shift_at_300_K_meV": -715, "change_from_0_to_300_K_meV": -63, "band_gap_at_300_K_in_r²SCAN_eV": 3.0, "by_vibrations_at_a_fixed_lattice": {"slope_at_300_K_meV_per_K": -0.46, "zero_point_shift_meV": -635, "shift_at_300_K_meV": -693}, "by_thermal_expansion": {"slope_at_300_K_meV_per_K": -0.04, "zero_point_shift_meV": -17, "shift_at_300_K_meV": -22}, "valence_edge_at_a_fixed_lattice": {"at": "Γ", "slope_at_300_K_meV_per_K": 0.25, "zero_point_shift_meV": 271, "shift_at_300_K_meV": 306}, "conduction_edge_at_a_fixed_lattice": {"at": "a point near k = (0, 0.67, 0)", "slope_at_300_K_meV_per_K": -0.2, "zero_point_shift_meV": -364, "shift_at_300_K_meV": -387}, "frohlich_coupling": {"hole": 3.1, "electron": 4.5}, "frohlich_binding_meV": {"hole": 264, "electron": 390}, "frohlich_mass_m_e": {"hole": 2.1, "electron": 4.5}, "mean_electronic_permittivity": 4.4, "mean_static_permittivity": 17.2, "mean_polar_phonon_meV": 86, "mean_phonon_meV": 49, "rms_displacement_along_one_axis_pm": {"O": {"0 K": 5.6, "300 K": 8.0}, "Sc": {"0 K": 3.9, "300 K": 6.3}, "Ti": {"0 K": 3.8, "300 K": 6.2}}, "volume_change_in_a_learned_potential_percent": {"0 K": 0.74, "300 K": 0.98}, "axes_change_at_300_K_in_a_learned_potential_percent": {"a": 0.49, "b": 0.13, "c": 0.36}}, "structure": {"cell": {"a": 3.844, "b": 10.14, "c": 10.243}, "sites": [["Sc", "4a", 0, 0.1372, 0], ["Sc", "4a", 0, 0.1943, 0.3129], ["Ti", "4a", 0, 0.1331, 0.6226], ["O", "4a", 0, 0.037, 0.1824], ["O", "4a", 0, 0.054, 0.4551], ["O", "4a", 0, 0.2289, 0.805], ["O", "4a", 0, 0.3008, 0.4958], ["O", "4a", 0, 0.3148, 0.1332]], "relaxed_in": "r²SCAN", "starting_structure": "a calculated one from the Materials Project"}, "ground_state": {"method": "r²SCAN", "program": "our DFT code", "energy_above_hull_meV_per_atom": 0, "band_gap_eV": 3.72, "magnetic_order": "none"}, "notes_on_the_results": {"notes": ["A second learned potential, PET-MAD, gives its own expansion, likewise of a structure that it relaxed, which moves the gap by −16 meV at 0 K and −23 meV at 300 K, with a slope of −0.045 meV/K.", "Halving that mesh moves the shifts at 0 and 300 K by 5 and 10 meV, and the slope by 0.07 meV/K.", "In VASP's runs for the vibrations, the gap between the wave vectors of the ground state's edges is 3.73 eV before any shift."]}, "run_times": {"this_property": ["Our DFT code, r²SCAN single point, 8 runs (16 atoms): from 16 s (48 k-points) to 32 s (192 k-points) on 4 vCPUs, summing to 3.1 min.", "Our DFT code, r²SCAN DFPT permittivity and Born charges with their ground state (16 atoms, 48 k-points, further k-points of its own for the field's response): 20 s on 4 vCPUs (AMD EPYC).", "The learned potential PET-OMAD, relaxation, and quasi-harmonic phonons in supercells (16-atom unit cell): 4.0 min on 4 vCPUs (AMD EPYC).", "Our DFT code, r²SCAN single point with band energies, 11 runs (16 atoms, 48 k-points): from 11 s to 26 s (both of those: bands at 33 k-points) on 4 vCPUs, summing to 3.5 min.", "The learned potential PET-MAD, relaxation, and quasi-harmonic phonons in supercells (16-atom unit cell): 5.3 min on 4 vCPUs (AMD EPYC)."]}}